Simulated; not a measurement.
{"formula": "Nb2Ru", "space_group": "P-3m1", "property": "Mössbauer parameters", "of": {"nucleus": "99Ru"}, "method": {"name": "r²SCAN", "program": "dft", "known_error": "In our tests its isomer shifts missed 11 measured ones by 0.06 mm/s on average, of a range of 1.9."}, "notes": ["The parameters are for atoms at rest. Velocities are for the γ ray of 89.4 keV. The coupling is eQVzz, for the excited level's tabulated quadrupole moment Q of +231 mb (Stone, IAEA, INDC(NDS)-0833, 2021).", "The isomer shift is against Ru metal, from the density at the nucleus by a straight line that is fitted to the measured shifts of 11 sites. Four of those are complex ions, which we calculated in salts of our own choice. We haven't compared this nucleus's calculated couplings with measured ones."], "structure": {"cell": {"a": 4.529, "c": 5.524}, "sites": [["Nb", "1a", 0, 0, 0], ["Nb", "1b", 0, 0, 0.5], ["Nb", "2d", "1/3", "2/3", 0.1674], ["Ru", "2d", "1/3", "2/3", 0.6627]], "relaxed_in": "r²SCAN", "starting_structure": "a calculated one from the Open Quantum Materials Database"}, "values": {"sites": {"Ru": {"isomer_shift_mm_per_s": 0.06, "quadrupole_coupling_mm_per_s": 0.06, "Vzz_1e21_V_per_m2": 0.77, "asymmetry": 0, "Vzz_axis": "along c (towards a neighbouring Nb)"}}}, "ground_state": {"method": "r²SCAN", "program": "dft", "energy_above_hull_meV_per_atom": 0, "magnetic_order": "none"}, "notes_on_the_results": {"notes": ["By Löwdin's projections, Ru's d orbitals hold 7.25 electrons, and dxy + dx²−y² − (dxz + dyz)/2 − dz² is +0.01, with z along the axis of Vzz. These counts move charge from anions to cations, so they compare only between sites with like neighbours, and to about 0.03 electron. A positive imbalance makes Vzz more positive, but uneven p orbitals, which aren't counted, often outweigh it."]}, "run_times": {"this_property": ["r²SCAN single point with electric field gradients (6 atoms, 3,888 k-points): 9 s on 16 vCPUs (AMD EPYC).", "r²SCAN single point with electric field gradients (6 atoms, 2,304 k-points): 11 s on 4 vCPUs (AMD EPYC).", "r²SCAN single point (6 atoms, 972 k-points): 8 s on 4 vCPUs (AMD EPYC).", "Together these used 3.7 vCPU-minutes."]}}